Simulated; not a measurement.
{"formula": "Au4SnSb3", "space_group": "Pm-3m", "property": "electric field gradients and quadrupole couplings", "method": {"name": "r²SCAN", "program": "dft", "known_error": "These runs use's own PAW data, which differ from the ground state's."}, "notes": ["The gradients are for atoms at rest. Vzz is the tensor's principal value of largest size. A coupling is the size of eQVzz/h, for the isotope's tabulated quadrupole moment Q (Stone, IAEA, INDC(NDS)-0833, 2021). A site's number counts its element's sites in the structure's order.", "Spin–orbit coupling is left out, which can move the gradients at and beside Au, Sn and Sb. In our tests it moved some heavy elements' by next to nothing, and Bi's in Bi₂Se₃ by over half."], "caution": "Some of these results are doubtful; see the notes after them.", "structure": {"cell": {"a": 5.699}, "sites": [["Au", "1a", 0, 0, 0], ["Au", "3c", 0, 0.5, 0.5], ["Sn", "1b", 0.5, 0.5, 0.5], ["Sb", "3d", 0.5, 0, 0]], "relaxed_in": "r²SCAN", "starting_structure": "a calculated one from the Alexandria database"}, "values": {"sites": {"Au1": {"Vzz_1e21_V_per_m2": 0.0}, "Au2": {"Vzz_1e21_V_per_m2": 7.81, "asymmetry": 0.0, "Vzz_axis": "along ⟨100⟩ (towards a neighbouring Sn)", "isotope": "197Au", "quadrupole_coupling_size_MHz": 103, "highest_NQR_line_MHz": 51.7}, "Sn": {"Vzz_1e21_V_per_m2": 0.0}, "Sb": {"Vzz_1e21_V_per_m2": null}}}, "ground_state": {"method": "r²SCAN", "program": "dft", "energy_above_hull_meV_per_atom": 25, "magnetic_order": "none"}, "notes_on_the_results": {"notes": ["In 10²¹ V/m², Vzz comes out as −2.96 (asymmetry 0.00) at Sb. That isn't given as a value, since it changes much with the k-points.", "At Au2, a coarser mesh of k-points changes the gradient by 6%.", "By Löwdin's projections in the DFT code, Au2's d orbitals hold 9.61 electrons, and dxy + dx²−y² − (dxz + dyz)/2 − dz² is 0.00, with z along the axis of Vzz. These counts move charge from anions to cations, so they compare only between sites with like neighbours, and to about 0.03 electron. A positive imbalance makes Vzz more positive, but uneven p orbitals, which aren't counted, often outweigh it.", "The gradient at Au2 is less sure than the known error says. Those of linear gold(I) were 11 to 38% too small, and those of square-planar gold(III) up to 1.9 mm/s off, most of all where the measured one is near zero."]}, "run_times": {"this_property": ["r²SCAN single point with electric field gradients (8 atoms, 2,000 k-points): 60 s on 4 vCPUs (Intel Xeon).", "r²SCAN single point with electric field gradients on a coarser k-mesh as a check (8 atoms, 11×11×11 k-mesh): 14 s on 4 vCPUs (Intel Xeon).", "r²SCAN single point (8 atoms, 500 k-points): 12 s on 4 vCPUs (AMD EPYC).", "Together these used 5.7 vCPU-minutes."]}}